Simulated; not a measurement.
{"formula": "Cu2O(SeO4)", "space_group": "C2/c", "property": "effective masses", "method": {"name": "r²SCAN without spin–orbit coupling or phonons, as the bare bands' conductivity masses, averaged over each edge's carriers at 300 K", "program": "The DFT code and BoltzTraP2 26.3.1", "known_error": "We have no test on magnets or on bands as narrow as its holes', whose masses depend strongly on the functional, and whose real carriers often hop as small polarons."}, "notes": ["A carrier's mass is the harmonic mean over directions.", "The distance to the next band is the least at one k-point, among the states within 0.1 eV of the edge.", "The moments are held in their order, which a real crystal may have lost at 300 K. Another order, even of nearly the same energy, can halve or double a heavy mass.", "Coordinates of k are in the reciprocal axes of the conventional cell.", "The remaining notes are on the crystal's structure and ground state.", "r²SCAN can choose the wrong magnetic order, or give one to a crystal that really has none."], "caution": "Some of these results are doubtful; see the notes after them.", "values": {"electron_mass_mₑ": 1.5, "electron_masses_by_direction_mₑ": {"at 4° from the normal to the ab plane": 1.2, "along b": 1.2, "at 4° from a": 3.1}, "electron_density_of_states_mass_mₑ": 1.7, "effective_density_of_conduction_states_at_300_K_per_cm3": 5.6e+19, "conduction_bottom_at": "zone-boundary point k = (0, 0, 0.5)", "distance_to_the_next_conduction_band_of_its_spin_eV": 0.36, "hole_mass_mₑ": 3.3, "hole_masses_by_direction_mₑ": {"at 10° from a": 2.9, "along b": 3.0, "at 10° from the normal to the ab plane": 4.7}, "hole_density_of_states_mass_mₑ": 3.4, "effective_density_of_valence_states_at_300_K_per_cm3": 1.6e+20, "valence_top_at": "Γ", "distance_to_the_next_valence_band_of_its_spin_eV": 0.15}, "structure": {"cell": {"a": 8.9, "b": 7.398, "c": 7.269, "beta": 127.71}, "sites": [["Cu", "4a", 0, 0, 0], ["Cu", "4c", 0.25, 0.25, 0], ["Se", "4e", 0, 0.3659, 0.25], ["O", "4e", 0, 0.8682, 0.25], ["O", "8f", 0.0737, 0.2372, 0.1338], ["O", "8f", 0.1853, 0.489, 0.4434]], "relaxed_in": "r²SCAN", "starting_structure": "a calculated one from the Alexandria database"}, "ground_state": {"method": "r²SCAN", "program": "dft", "energy_above_hull_meV_per_atom": 72, "magnetic_order": "antiferromagnetic"}, "notes_on_the_results": {"notes": ["HSE06 puts the valence top at zone-boundary point k = (0.5, 0.5, −0.5), so the holes' masses may differ from these.", "The gap of these bands, 0.92 eV, is well under HSE06's, 3.21, but HSE06 can overstate the gaps of such compounds, so either may be the nearer.", "The remaining notes are on the crystal's structure and ground state.", "Another structure of this formula, one built by analogy with a form of Cu₂SO₅, in space group C2/m, lies 55 meV per atom below the crystal.", "Without a U, the gap in r²SCAN of a compound with moments on an open d shell can be several times too narrow."]}, "run_times": {"this_property": ["r²SCAN single point with band energies, 5 runs (16 atoms, 200 k-points, spin-polarised): from 28 s (bands at 148 k-points) to 57 s (bands at 320 k-points) on 16 vCPUs (AMD EPYC), summing to 3.4 min.", "BoltzTraP2, band interpolation and Boltzmann transport (16 atoms, 10 bands, 678 irreducible k-points): 14 s on 4 vCPUs (AMD EPYC).", "Together these used 55 vCPU-minutes."]}}